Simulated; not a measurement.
{"material": "P6₃/mmc Pt₂B(0001) on P6₃/mmc Ru(10-11)", "family": "joints between two conductors", "design": {"substrate": "Ru", "film": "Pt2B", "fit": 1}, "method": "One abrupt interface between two stoichiometric slabs in vacuum, at 0 K, with the film strained to the substrate. Each crystal was relaxed beforehand in r²SCAN+rVV10 in VASP. The learned potential PET-MAD ranked its faces and endings, and with D3 chose the arrangement, and but for a ferromagnet set the film's thinning and inner displacements and each slab's far face, which DFT holds as they are. r²SCAN+rVV10 in our DFT code (PAW, 480 eV, dipole correction) relaxed up to 6 Å on each side of the interface, and the same atoms of each slab alone, for up to three pairs of endings. The values are those of the pair with the highest work of separation less what its two cuts cost in the potential.", "check_against_measurements": {"summary": "The works were compared with published values for 30 pairs. The 6 pairs of solid elements, whose values rest on estimated surface energies, were 0.27 J/m² off (root mean square), but the 24 of a metal on a carbide, nitride or boride, mostly measured as liquid drops and then raised by 28% (the median by which the solid metals' calculated surface energies exceed their liquids' measured surface tensions), were 1.3 J/m² too high on average, and their differences hardly beat predicting none (1.15 against 1.26 J/m²). The work functions of 41 faces, nearly all of elements, were 0.31 eV off, and 0.11 eV too low on average. Works between other compounds, and the distance, are unchecked. About a fifth of the library was added after this comparison: most of its magnets, ordered alloys and semimetals, every crystal of over 24 atoms, and those with Pr, Nd or a noble gas.", "properties": {"work of separation": {"bar": "missed, with an error in a change of 1.18 J/m², against a bar of 0.45 and 1.44 for predicting no change", "least_change_taken_as_resolved": "1.45 J/m²"}, "contact potential": {"bar": "missed, with an error in a change of 0.41 eV, against a bar of 0.30 and 0.82 for predicting no change", "least_change_taken_as_resolved": "0.45 eV"}}}, "warnings": ["Nothing tests whether the two crystals would react, or whether this interface could be grown. Other faces, endings or oxygen contents can give very different values."], "substrate": {"formula": "Ru", "space_group": "P6_3/mmc", "lattice_lengths_A": [2.699, 2.699, 4.267], "face": "(10-11)", "cells_in_the_ending": 1, "outer_planes_before_relaxing": "Ru, Ru at 0.3 Å, Ru at 2.1 Å, Ru at 2.4 Å", "bare_work_function_eV": 5.04}, "film": {"formula": "Pt2B", "space_group": "P6_3/mmc", "lattice_lengths_A": [2.923, 2.923, 10.326], "face": "(0001)", "cells_in_the_ending": 1, "outer_planes_before_relaxing": "Pt, B at 1.4 Å, Pt at 2.8 Å", "bare_work_function_eV": 5.4}, "fit": "7 cells of Pt₂B(0001) on 4 of Ru(10-11), with [1-100] along [2-1-1-3], in 52.5 Å² and 111 atoms; the film is strained by +2.7% and −1.3% in the plane and −0.5% along its normal", "values": {"work_of_separation_J_per_m2": 4.55, "shortest_distance_across_A": 2.65, "contact_potential_eV": 0.36}, "standard_errors": {}, "definitions": {"work_of_separation_J_per_m2": "The energy to part the interface into two relaxed slabs, with the film still strained.", "shortest_distance_across_A": "The shortest distance between an atom of the substrate and one of the film.", "contact_potential_eV": "The film's work function less the substrate's, on the bare faces that join."}, "search": ["the learned potential PET-MAD, with D3's dispersion, relaxed 32 placings, and has a work of separation of 4.42 J/m² for this one", "Ru ends, before relaxing and in one cell of its face, in Ru, Ru at 0.3 Å, Ru at 2.1 Å, Ru at 2.4 Å", "Pt₂B ends, before relaxing and in one cell of its face, in Pt, B at 1.4 Å, Pt at 2.8 Å"], "other_endings": [], "bonding": "shortest distance across 2.65 Å (Pt–Ru, the film's atom first); contacts within 1.17 times their covalent radii and 0.7 Å of both atoms' shortest: Pt–Ru 38.1 per nm² at 2.65–3.20 Å", "structure": {"cell_A": [[1.35, 4.865, 0.0], [-9.447, 4.865, 0.0], [0.0, 0.0, 40.32]], "symbols": "Ru Ru Ru Ru Ru Ru Ru Ru Ru Ru Ru Ru Ru Ru Ru Ru Ru Ru Ru Ru Ru Ru Ru Ru Ru Ru Ru Ru Ru Ru Ru Ru Ru Ru Ru Ru Ru Ru Ru Ru Ru Ru Ru Ru Ru Ru Ru Ru Pt B Pt Pt B Pt Pt B Pt Pt B Pt Pt B Pt Pt B Pt Pt B Pt Pt B Pt Pt B Pt Pt B Pt Pt B Pt Pt B Pt Pt B Pt Pt B Pt Pt B Pt Pt B Pt Pt B Pt Pt B Pt Pt B Pt Pt B Pt Pt B Pt", "substrate_atoms": 48, "positions_from_the_learned_potential_A": [[-8.1, 4.69, 7.38], [-5.4, 7.34, 7.67], [-6.75, 5.78, 9.34], [-6.75, 8.41, 9.64], [-5.4, 6.92, 11.39], [-6.75, 4.68, 11.73], [-6.75, 8.03, 13.43], [-5.4, 5.79, 13.75], [-6.75, 4.32, 15.49], [-6.77, 6.93, 15.84], [-5.39, 5.39, 17.45], [-5.42, 8.01, 17.78], [-5.4, 4.69, 7.38], [-4.05, 2.47, 7.67], [-4.05, 5.78, 9.34], [-5.4, 3.54, 9.64], [-2.7, 6.92, 11.39], [-4.05, 4.68, 11.73], [-5.4, 3.17, 13.41], [-2.69, 5.79, 13.74], [-4.04, 4.32, 15.46], [-4.05, 6.93, 15.8], [-2.7, 5.42, 17.47], [-4.04, 3.17, 17.75], [-0.0, 4.69, 7.38], [-8.1, 7.34, 7.67], [-0.0, 0.92, 9.34], [-0.0, 3.54, 9.64], [-8.1, 6.92, 11.39], [-8.1, 9.54, 11.73], [0.0, 3.17, 13.43], [-8.1, 5.79, 13.76], [-8.1, 9.19, 15.51], [-0.01, 2.06, 15.84], [-8.09, 5.36, 17.56], [-8.15, 8.01, 17.81], [-2.7, 4.69, 7.38], [-1.35, 2.47, 7.67], [-1.35, 5.78, 9.34], [-2.7, 3.54, 9.64], [-1.35, 2.06, 11.39], [-1.35, 4.68, 11.73], [-2.69, 3.17, 13.42], [-1.34, 0.92, 13.76], [-1.34, 4.33, 15.49], [-2.7, 2.07, 15.81], [-0.01, 5.41, 17.55], [-1.36, 3.16, 17.78], [0.35, 1.4, 32.94], [-1.28, 0.95, 31.61], [0.36, 1.41, 30.17], [-1.26, 0.96, 27.81], [0.38, 1.42, 26.44], [-1.26, 0.96, 25.06], [0.32, 1.45, 22.69], [-1.29, 0.96, 21.36], [0.32, 1.47, 19.9], [-0.42, 4.18, 32.94], [-2.05, 3.73, 31.61], [-0.41, 4.19, 30.17], [-2.03, 3.74, 27.81], [-0.39, 4.2, 26.44], [-2.03, 3.74, 25.06], [-0.45, 4.18, 22.71], [-2.03, 3.64, 21.28], [-0.32, 4.18, 20.0], [-3.31, 4.87, 32.94], [-4.94, 4.43, 31.61], [-3.3, 4.88, 30.17], [-4.92, 4.44, 27.81], [-3.28, 4.89, 26.44], [-4.92, 4.44, 25.06], [-3.33, 4.81, 22.71], [-4.99, 4.43, 21.37], [-3.31, 4.74, 19.97], [-2.54, 2.09, 32.94], [-2.82, 6.51, 31.61], [-2.53, 2.1, 30.17], [-2.8, 6.52, 27.81], [-2.51, 2.11, 26.44], [-2.8, 6.52, 25.06], [-2.57, 2.07, 22.66], [-2.88, 6.42, 21.39], [-2.64, 1.93, 19.86], [-6.2, 5.57, 32.94], [-7.83, 5.12, 31.61], [-6.19, 5.58, 30.17], [-7.81, 5.13, 27.81], [-6.17, 5.59, 26.44], [-7.81, 5.13, 25.06], [-6.22, 5.59, 22.72], [-7.84, 5.25, 21.36], [-6.17, 5.66, 19.95], [-4.08, 7.65, 32.94], [-5.71, 7.21, 31.61], [-5.42, 2.8, 30.17], [-5.69, 7.22, 27.81], [-5.4, 2.81, 26.44], [-5.69, 7.22, 25.06], [-4.09, 7.63, 22.75], [-5.74, 7.22, 21.43], [-4.05, 7.64, 20.05], [-6.97, 8.35, 32.94], [-8.6, 7.9, 31.61], [-6.96, 8.36, 30.17], [-8.58, 7.91, 27.81], [-6.95, 8.37, 26.44], [-8.59, 7.91, 25.06], [-6.98, 8.41, 22.75], [-8.55, 7.91, 21.36], [-6.85, 8.48, 20.04]], "relaxed_positions_A": [[-8.1, 4.69, 7.38], [-5.4, 7.34, 7.67], [-6.75, 5.78, 9.34], [-6.75, 8.41, 9.64], [-5.4, 6.92, 11.39], [-6.75, 4.68, 11.73], [-6.75, 8.05, 13.43], [-5.4, 5.8, 13.76], [-6.75, 4.33, 15.49], [-6.76, 6.93, 15.84], [-5.4, 5.41, 17.46], [-5.42, 8.03, 17.77], [-5.4, 4.69, 7.38], [-4.05, 2.47, 7.67], [-4.05, 5.78, 9.34], [-5.4, 3.54, 9.64], [-2.7, 6.92, 11.39], [-4.05, 4.68, 11.73], [-5.4, 3.19, 13.42], [-2.69, 5.8, 13.75], [-4.04, 4.33, 15.46], [-4.05, 6.93, 15.82], [-2.7, 5.45, 17.48], [-4.05, 3.21, 17.75], [-0.0, 4.69, 7.38], [-8.1, 7.34, 7.67], [-0.0, 0.92, 9.34], [-0.0, 3.54, 9.64], [-8.1, 6.92, 11.39], [-8.1, 9.54, 11.73], [0.0, 3.18, 13.44], [-8.1, 5.79, 13.77], [-8.1, 9.2, 15.51], [-0.01, 2.07, 15.85], [-8.08, 5.38, 17.54], [-8.14, 8.03, 17.8], [-2.7, 4.69, 7.38], [-1.35, 2.47, 7.67], [-1.35, 5.78, 9.34], [-2.7, 3.54, 9.64], [-1.35, 2.06, 11.39], [-1.35, 4.68, 11.73], [-2.69, 3.19, 13.42], [-1.34, 0.93, 13.77], [-1.35, 4.34, 15.51], [-2.7, 2.08, 15.82], [-0.0, 5.42, 17.54], [-1.36, 3.19, 17.78], [0.43, 1.43, 32.97], [-1.21, 0.98, 31.64], [0.44, 1.44, 30.2], [-1.18, 1.0, 27.85], [0.45, 1.45, 26.47], [-1.19, 1.0, 25.09], [0.32, 1.47, 22.69], [-1.27, 0.97, 21.34], [0.34, 1.49, 19.9], [-0.34, 4.21, 32.97], [-1.98, 3.76, 31.64], [-0.34, 4.22, 30.2], [-1.96, 3.78, 27.85], [-0.32, 4.23, 26.47], [-1.96, 3.78, 25.09], [-0.43, 4.21, 22.73], [-2.01, 3.66, 21.33], [-0.3, 4.16, 20.02], [-3.24, 4.91, 32.97], [-4.87, 4.46, 31.64], [-3.23, 4.92, 30.2], [-4.85, 4.47, 27.85], [-3.21, 4.93, 26.47], [-4.85, 4.47, 25.09], [-3.31, 4.8, 22.72], [-4.98, 4.42, 21.42], [-3.3, 4.69, 19.99], [-2.47, 2.13, 32.97], [-2.75, 6.54, 31.64], [-2.46, 2.14, 30.2], [-2.73, 6.56, 27.85], [-2.44, 2.15, 26.47], [-2.73, 6.56, 25.09], [-2.54, 2.07, 22.65], [-2.86, 6.4, 21.4], [-2.68, 1.86, 19.81], [-6.13, 5.6, 32.97], [-7.76, 5.15, 31.64], [-6.12, 5.61, 30.2], [-7.74, 5.17, 27.85], [-6.1, 5.62, 26.47], [-7.74, 5.17, 25.09], [-6.2, 5.59, 22.74], [-7.82, 5.25, 21.37], [-6.12, 5.68, 20.0], [-4.01, 7.69, 32.97], [-5.64, 7.24, 31.64], [-5.35, 2.83, 30.2], [-5.62, 7.25, 27.85], [-5.33, 2.84, 26.47], [-5.62, 7.25, 25.09], [-4.05, 7.61, 22.76], [-5.72, 7.23, 21.48], [-4.03, 7.65, 20.05], [-6.9, 8.38, 32.97], [-8.53, 7.93, 31.64], [-6.89, 8.39, 30.2], [-8.51, 7.95, 27.85], [-6.87, 8.4, 26.47], [-8.51, 7.95, 25.09], [-6.98, 8.44, 22.74], [-8.53, 7.93, 21.39], [-6.8, 8.5, 20.04]], "largest_force_eV_per_A": 0.078}, "run_times": ["structure search with the learned potential PET-MAD and D3 (111 atoms): 167 s on 16 vCPUs (AMD EPYC).", "r²SCAN+rVV10 relaxation of a slab in our DFT code, 3 runs (48 to 111 atoms): 53 to 237 s each on 16 vCPUs (AMD EPYC, Intel Xeon).", "r²SCAN+rVV10 single point of a slab in our DFT code, 3 runs (48 to 111 atoms): 53 to 326 s each on 16 vCPUs (AMD EPYC)."]}